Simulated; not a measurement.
{"formula": "Sn5Sb4As", "space_group": "I4/mmm", "property": "optical response and colour of a metal", "method": {"name": "r²SCAN+rVV10", "program": "dft", "known_error": "In our tests on 21 metals, its reflectance near 633 nm missed the measured one by 4 percentage points in the median, but by 19 to 28 in copper, TiN and AuAl₂, and in an earlier test by 38 in VN."}, "notes": ["The spectrum is that of independent particles, without local fields or spin–orbit coupling. The free electrons' damping isn't calculated, but taken as 0.1 eV. The transitions between bands are smeared by 0.1 eV, and their lifetimes, which would smooth peaks and dips, are left out.", "A reflectance is a flat surface's at normal incidence, and the colour is that of its mirror reflection in daylight. They and ε are means over polarisations. The film is free-standing and has that mean ε, and the sunlight is AM1.5G. The sphere is far smaller than the wavelength, and a value for a range is a mean over photon energy.", "The lowest plasmon is taken as the first energy at which ε₁ rises through zero with an ε₂ under 2, or under 5 if that zero is sharp. The strongest peak of energy loss can lie far higher. Over 8 eV ε₁ often grazes zero, so the plasmon can be many eV wide, and another zero could have counted. Its energy hasn't been tested against measurement."], "values": {"unscreened_plasma_energy_of_free_electrons_eV": 7.68, "least_unscreened_plasma_energy_over_polarisations_eV": 7.55, "polarisation_of_plasmon_and_onset": "none, as they are those of the mean ε", "lowest_plasmon_eV": 14.99, "interband_onset_eV": null, "reflectance_percent": {"450 nm": 84, "550 nm": 82, "633 nm": 82, "650 nm": 82}, "permittivity_at_633_nm": {"ε1": -34, "ε2": 27}, "interband_ε2": {"0.5 eV": 47, "0.75 eV": 18, "1 eV": 50, "1.25 eV": 83, "1.5 eV": 45, "2 eV": 25, "3 eV": 6.8, "5 eV": 2.6}, "plasmonic_quality_−ε1/ε2_at_633_nm": 1.2, "colour_CIELAB": {"L*": 93, "a*": 0, "b*": -1, "C*": 1}, "sunlight_absorbed_by_an_opaque_piece_percent": 18, "daylight_through_a_10_nm_film_percent": 12, "width_of_hyperbolic_range_eV": 0.0, "absorption_of_a_small_sphere_in_water_um2_per_um3": {"400 to 700 nm": 5.8, "700 to 1350 nm": 1.9}, "mean_interband_ε2_from_800_to_2500_nm": 48}, "structure": {"cell": {"a": 4.276, "c": 30.084}, "sites": [["Sn", "2a", 0, 0, 0], ["Sn", "4e", 0, 0, 0.2013], ["Sn", "4e", 0, 0, 0.4057], ["Sb", "4e", 0, 0, 0.0996], ["Sb", "4e", 0, 0, 0.302], ["As", "2b", 0, 0, 0.5]], "relaxed_in": "r²SCAN+rVV10", "starting_structure": "a calculated one from the Alexandria database"}, "ground_state": {"method": "r²SCAN+rVV10", "program": "dft", "energy_above_hull_meV_per_atom": 23, "magnetic_order": "none"}, "notes_on_the_results": {"notes": ["The free electrons' plasma energy is 7.68 eV (7.7 across c and 7.6 along c). With the transitions between bands, the lowest plasmon lies at 14.99 eV, where the mean ε₁ rises through zero and ε₂, with the free electrons' part, is 0.21.", "Up to 8 eV, the mean ε₂ of the transitions between bands has local peaks of 87 at 1.2 eV and 7.0 at 5.9 eV. It is already over 1 at 0.3 eV, the lowest energy that is looked at, so no onset is given. A clear window, in which it stays under 1 just above the plasmon, is looked for only where the plasmon lies under 5 eV.", "Between 0.5 and 5 eV, a small sphere of it in water absorbs with its most prominent peak at 4.67 eV, where its cross-section for each volume is 324 μm² per μm³ and ε is −3.5 + 1.5i for the polarisation that absorbs most. The sphere's plasmon needs ε₁ near −3.5 and a small ε₂."]}, "run_times": {"this_property": ["r²SCAN+rVV10 single point with independent-particle optics (10 atoms, 200 k-points, 151 bands, k·p interpolation between the k-points): 4.0 min on 4 vCPUs (Intel Xeon)."]}}